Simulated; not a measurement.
{"material": "Al₀.₁₂₅Ga₀.₈₇₅N/In₀.₁₂₅Ga₀.₈₇₅N on GaN(10−10)", "family": "junctions of wurtzite nitrides and oxides", "design": {"substrate": "GaN", "face": "10-10", "first": "Al0.125Ga0.875N", "second": "In0.125Ga0.875N"}, "junction": "Al₀.₁₂₅Ga₀.₈₇₅N/In₀.₁₂₅Ga₀.₈₇₅N on GaN(10−10)", "substrate": "GaN", "face": "10-10", "method": "VASP. Each layer is strained to the substrate's lattice and relaxed in r²SCAN+rVV10. Its band edges are HSE06's, plus the shift that spin–orbit coupling gives the valence edge in r²SCAN. A superlattice of the two, relaxed in r²SCAN, lines them up. An alloy's conduction edge is the centre of its lowest unfolded valley.", "check_against_measurements": {"summary": "Against ten measured wurtzite junctions, all with GaN or ZnO as one side, changes in the barrier for holes were worse than predicting none. That comes from ScAlN on GaN, which missed a second-hand value (Jin et al., 2020, as quoted by Lonergan et al., 2026) by 0.79 eV. Our DFT code gives the same barrier within 0.01, and the cause is unchecked. Scandium was left out of these rules after that was seen. The other nine missed by 0.07 on average, where their measured barriers average only 0.11 and none is over 0.25, so they miss the bar too. Of four barriers for electrons, two came out at about half the measured value, and one at over twice it. Larger barriers are unchecked, and the gaps weren't scored.", "properties": {"barrier for electrons": {"bar": "missed, with only four measured junctions against the six needed, which were 0.18 eV off on barriers that average 0.33", "least_change_taken_as_resolved": "0.35 eV"}, "barrier for holes": {"bar": "missed, with an error in a change of 0.25 eV, or 0.09 without one junction with scandium, where predicting no change has 0.17 and the bar is half of that", "least_change_taken_as_resolved": "0.35 eV"}}, "failed": {"barrier for holes, counting one junction with scandium, which was then left out of the family": "an error in a change of 0.25 eV, against a bar of 0.09 and 0.17 for predicting no change"}}, "limits": "The atoms are at rest and the interfaces abrupt. Each layer is taken as coherent and uniform, whether or not it could be grown so. This method's gaps are mostly too small, by up to about 0.3 eV in cubic III–V compounds, 0.5 in cubic II–VI ones and 0.9 in ZnO, so it can close a narrow gap that is really open. An alloy's small cell can split its top valence bands without any strain, which lifts its valence edge. The small cell also mixes the valleys, so the conduction edge can lie 0.3 eV above the cell's lowest level, and is then uncertain by about 0.1.", "definition": "A barrier is the step in energy that a carrier meets in passing from the first layer into the second, as the mean of the superlattice's two interfaces. For electrons it is the second layer's conduction edge less the first's, and for holes the first layer's valence edge less the second's.", "barriers_eV": {"HSE06": {"electrons": -0.422, "holes": -0.212}, "HSE06 with spin–orbit coupling": {"electrons": -0.422, "holes": -0.228}}, "alignment_as_calculated": "of type I, with both carriers in the second layer, though its smaller barrier is near enough to zero for the method's error to change the type", "first_layer": {"material": "Al0.125Ga0.875N", "cell": "one special quasirandom structure of 32 atoms", "unstrained_a_by_Vegards_law_A": 3.172, "mean_strain_in_plane_percent": 0.41, "strain_along_growth_axis_percent": -0.27, "mean_tensile_stress_in_plane_GPa": 1.6, "mean_bond_lengths_A": {"Al–N": 1.899, "Ga–N": 1.949}, "band_gap_eV": {"HSE06": 3.417, "HSE06 with spin–orbit coupling": 3.418}, "HSE06_valleys_above_conduction_edge_eV": {"Γ": [0.0], "U": [2.02, 2.0, 2.02], "K": [2.81], "M": [3.0, 2.91, 3.0]}, "r2SCAN_splitting_of_top_two_valence_bands_by_strain_and_the_cells_low_symmetry_eV": 0.039, "structure_before_relaxing": {"cell_A": [[10.362, 0.0, 0.0], [0.0, 6.364, 0.0], [0.0, -3.182, 5.481]], "symbols": ["Al", "N", "Ga", "N", "Ga", "N", "Al", "N", "Ga", "N", "Ga", "N", "Ga", "N", "Ga", "N", "Ga", "N", "Ga", "N", "Ga", "N", "Ga", "N", "Ga", "N", "Ga", "N", "Ga", "N", "Ga", "N"], "positions_A": [[1.295, 0.0, 1.827], [3.238, 0.0, 1.827], [3.886, 1.591, 0.913], [0.648, 1.591, 0.913], [1.295, -1.591, 4.567], [3.238, -1.591, 4.567], [3.886, 0.0, 3.654], [0.648, 0.0, 3.654], [1.295, 3.182, 1.827], [3.238, 3.182, 1.827], [3.886, 4.773, 0.913], [0.648, 4.773, 0.913], [1.295, 1.591, 4.567], [3.238, 1.591, 4.567], [3.886, 3.182, 3.654], [0.648, 3.182, 3.654], [6.476, 0.0, 1.827], [8.419, 0.0, 1.827], [9.067, 1.591, 0.913], [5.829, 1.591, 0.913], [6.476, -1.591, 4.567], [8.419, -1.591, 4.567], [9.067, 0.0, 3.654], [5.829, 0.0, 3.654], [6.476, 3.182, 1.827], [8.419, 3.182, 1.827], [9.067, 4.773, 0.913], [5.829, 4.773, 0.913], [6.476, 1.591, 4.567], [8.419, 1.591, 4.567], [9.067, 3.182, 3.654], [5.829, 3.182, 3.654]]}, "structure_after_relaxing": {"cell_A": [[10.362, 0.0, 0.0], [0.0, 6.364, 0.0], [0.0, -3.182, 5.479]], "symbols": ["Al", "N", "Ga", "N", "Ga", "N", "Al", "N", "Ga", "N", "Ga", "N", "Ga", "N", "Ga", "N", "Ga", "N", "Ga", "N", "Ga", "N", "Ga", "N", "Ga", "N", "Ga", "N", "Ga", "N", "Ga", "N"], "positions_A": [[1.3, 0.0, 1.828], [3.205, -0.0, 1.865], [3.873, 1.584, 0.917], [0.676, 1.553, 0.935], [1.302, -1.588, 4.564], [3.26, -1.557, 4.544], [3.866, -0.0, 3.647], [0.67, 0.0, 3.615], [1.291, 3.182, 1.824], [3.24, 3.182, 1.824], [3.873, 4.78, 0.917], [0.676, 4.811, 0.935], [1.302, 1.588, 4.564], [3.26, 1.557, 4.544], [3.882, 3.182, 3.656], [0.654, 3.182, 3.659], [6.465, 0.0, 1.833], [8.416, -0.0, 1.826], [9.074, 1.586, 0.915], [5.827, 1.589, 0.917], [6.463, -1.582, 4.562], [8.422, -1.586, 4.563], [9.076, -0.0, 3.65], [5.769, 0.0, 3.653], [6.473, 3.182, 1.823], [8.431, 3.182, 1.82], [9.074, 4.778, 0.915], [5.827, 4.775, 0.917], [6.463, 1.582, 4.562], [8.422, 1.586, 4.563], [9.063, 3.182, 3.656], [5.836, 3.182, 3.656]]}}, "second_layer": {"material": "In0.125Ga0.875N", "cell": "one special quasirandom structure of 32 atoms", "unstrained_a_by_Vegards_law_A": 3.227, "mean_strain_in_plane_percent": -1.34, "strain_along_growth_axis_percent": 0.98, "mean_tensile_stress_in_plane_GPa": -5.3, "mean_bond_lengths_A": {"Ga–N": 1.946, "In–N": 2.091}, "band_gap_eV": {"HSE06": 2.783, "HSE06 with spin–orbit coupling": 2.769}, "HSE06_valleys_above_conduction_edge_eV": {"Γ": [0.0], "U": [2.37, 2.46, 2.37], "M": [3.15, 3.55, 3.15], "K": [3.44]}, "r2SCAN_splitting_of_top_two_valence_bands_by_strain_and_the_cells_low_symmetry_eV": 0.092, "structure_before_relaxing": {"cell_A": [[10.362, 0.0, 0.0], [0.0, 6.364, 0.0], [0.0, -3.182, 5.635]], "symbols": ["In", "N", "Ga", "N", "Ga", "N", "In", "N", "Ga", "N", "Ga", "N", "Ga", "N", "Ga", "N", "Ga", "N", "Ga", "N", "Ga", "N", "Ga", "N", "Ga", "N", "Ga", "N", "Ga", "N", "Ga", "N"], "positions_A": [[1.295, 0.0, 1.878], [3.238, 0.0, 1.878], [3.886, 1.591, 0.939], [0.648, 1.591, 0.939], [1.295, -1.591, 4.696], [3.238, -1.591, 4.696], [3.886, 0.0, 3.756], [0.648, 0.0, 3.756], [1.295, 3.182, 1.878], [3.238, 3.182, 1.878], [3.886, 4.773, 0.939], [0.648, 4.773, 0.939], [1.295, 1.591, 4.696], [3.238, 1.591, 4.696], [3.886, 3.182, 3.756], [0.648, 3.182, 3.756], [6.476, 0.0, 1.878], [8.419, 0.0, 1.878], [9.067, 1.591, 0.939], [5.829, 1.591, 0.939], [6.476, -1.591, 4.696], [8.419, -1.591, 4.696], [9.067, 0.0, 3.756], [5.829, 0.0, 3.756], [6.476, 3.182, 1.878], [8.419, 3.182, 1.878], [9.067, 4.773, 0.939], [5.829, 4.773, 0.939], [6.476, 1.591, 4.696], [8.419, 1.591, 4.696], [9.067, 3.182, 3.756], [5.829, 3.182, 3.756]]}, "structure_after_relaxing": {"cell_A": [[10.362, 0.0, 0.0], [0.0, 6.364, 0.0], [0.0, -3.182, 5.644]], "symbols": ["In", "N", "Ga", "N", "Ga", "N", "In", "N", "Ga", "N", "Ga", "N", "Ga", "N", "Ga", "N", "Ga", "N", "Ga", "N", "Ga", "N", "Ga", "N", "Ga", "N", "Ga", "N", "Ga", "N", "Ga", "N"], "positions_A": [[1.257, -0.0, 1.882], [3.356, -0.0, 1.784], [3.91, 1.598, 0.923], [0.583, 1.696, 0.879], [1.242, -1.6, 4.724], [3.18, -1.683, 4.78], [3.922, 0.0, 3.783], [0.6, 0.0, 3.869], [1.284, 3.182, 1.872], [3.254, 3.182, 1.893], [3.91, 4.765, 0.923], [0.583, 4.668, 0.879], [1.242, 1.6, 4.724], [3.18, 1.683, 4.78], [3.854, 3.182, 3.774], [0.648, 3.182, 3.734], [6.509, 0.0, 1.859], [8.462, 0.0, 1.884], [9.026, 1.614, 0.931], [5.864, 1.597, 0.916], [6.507, -1.613, 4.706], [8.437, -1.611, 4.714], [9.019, -0.0, 3.779], [6.028, -0.0, 3.747], [6.459, 3.182, 1.891], [8.397, 3.182, 1.906], [9.026, 4.75, 0.931], [5.864, 4.767, 0.916], [6.507, 1.613, 4.706], [8.437, 1.611, 4.714], [9.064, 3.182, 3.749], [5.817, 3.182, 3.752]]}}, "superlattice_before_relaxing": {"cell_A": [[10.362, 0.0, 0.0], [0.0, 6.364, 0.0], [0.0, 0.0, 22.246]], "symbols": ["Al", "N", "Ga", "N", "Ga", "N", "Al", "N", "Ga", "N", "Ga", "N", "Ga", "N", "Ga", "N", "Ga", "N", "Ga", "N", "Ga", "N", "Ga", "N", "Ga", "N", "Ga", "N", "Ga", "N", "Ga", "N", "Al", "N", "Ga", "N", "Ga", "N", "Al", "N", "Ga", "N", "Ga", "N", "Ga", "N", "Ga", "N", "Ga", "N", "Ga", "N", "Ga", "N", "Ga", "N", "Ga", "N", "Ga", "N", "Ga", "N", "Ga", "N", "In", "N", "Ga", "N", "Ga", "N", "In", "N", "Ga", "N", "Ga", "N", "Ga", "N", "Ga", "N", "Ga", "N", "Ga", "N", "Ga", "N", "Ga", "N", "Ga", "N", "Ga", "N", "Ga", "N", "Ga", "N", "In", "N", "Ga", "N", "Ga", "N", "In", "N", "Ga", "N", "Ga", "N", "Ga", "N", "Ga", "N", "Ga", "N", "Ga", "N", "Ga", "N", "Ga", "N", "Ga", "N", "Ga", "N", "Ga", "N", "Ga", "N"], "positions_A": [[1.3, -0.0, 1.828], [3.205, -0.0, 1.865], [3.873, 1.584, 0.917], [0.676, 1.553, 0.935], [1.302, 4.776, 4.564], [3.26, 4.807, 4.544], [3.866, -0.0, 3.647], [0.67, 0.0, 3.615], [1.291, 3.182, 1.824], [3.24, 3.182, 1.824], [3.873, 4.78, 0.917], [0.676, 4.811, 0.935], [1.302, 1.588, 4.564], [3.26, 1.557, 4.544], [3.882, 3.182, 3.656], [0.654, 3.182, 3.659], [6.465, -0.0, 1.833], [8.416, 6.364, 1.826], [9.074, 1.586, 0.915], [5.827, 1.589, 0.917], [6.463, 4.782, 4.562], [8.422, 4.778, 4.563], [9.076, 6.364, 3.65], [5.769, 0.0, 3.653], [6.473, 3.182, 1.823], [8.431, 3.182, 1.82], [9.074, 4.778, 0.915], [5.827, 4.775, 0.917], [6.463, 1.582, 4.562], [8.422, 1.586, 4.563], [9.063, 3.182, 3.656], [5.836, 3.182, 3.656], [1.3, 3.182, 7.308], [3.205, 3.182, 7.344], [3.873, 4.766, 6.396], [0.676, 4.735, 6.414], [1.302, 1.594, 10.043], [3.26, 1.625, 10.023], [3.866, 3.182, 9.126], [0.67, 3.182, 9.094], [1.291, 0.0, 7.303], [3.24, -0.0, 7.303], [3.873, 1.598, 6.396], [0.676, 1.629, 6.414], [1.302, 4.77, 10.043], [3.26, 4.739, 10.023], [3.882, 6.364, 9.135], [0.654, 0.0, 9.138], [6.465, 3.182, 7.312], [8.416, 3.182, 7.305], [9.074, 4.768, 6.394], [5.827, 4.771, 6.396], [6.463, 1.6, 10.041], [8.422, 1.596, 10.042], [9.076, 3.182, 9.13], [5.769, 3.182, 9.132], [6.473, 0.0, 7.302], [8.431, -0.0, 7.299], [9.074, 1.596, 6.394], [5.827, 1.593, 6.396], [6.463, 4.764, 10.041], [8.422, 4.768, 10.042], [9.063, 6.364, 9.135], [5.836, 0.0, 9.135], [1.257, 6.364, 12.84], [3.356, 6.364, 12.742], [3.91, 1.598, 11.881], [0.583, 1.696, 11.837], [1.242, 4.764, 15.682], [3.18, 4.681, 15.738], [3.922, 0.0, 14.741], [0.6, 0.0, 14.828], [1.284, 3.182, 12.83], [3.254, 3.182, 12.851], [3.91, 4.765, 11.881], [0.583, 4.668, 11.837], [1.242, 1.6, 15.682], [3.18, 1.683, 15.738], [3.854, 3.182, 14.732], [0.648, 3.182, 14.693], [6.509, 0.0, 12.817], [8.462, 0.0, 12.842], [9.026, 1.614, 11.89], [5.864, 1.597, 11.874], [6.507, 4.751, 15.664], [8.437, 4.753, 15.672], [9.019, 6.364, 14.737], [6.028, 6.364, 14.705], [6.459, 3.182, 12.849], [8.397, 3.182, 12.864], [9.026, 4.75, 11.89], [5.864, 4.767, 11.874], [6.507, 1.613, 15.664], [8.437, 1.611, 15.672], [9.064, 3.182, 14.707], [5.817, 3.182, 14.71], [1.257, 3.182, 18.484], [3.356, 3.182, 18.386], [3.91, 4.78, 17.525], [0.583, 4.878, 17.481], [1.242, 1.582, 21.326], [3.18, 1.499, 21.382], [3.922, 3.182, 20.385], [0.6, 3.182, 20.471], [1.284, -0.0, 18.474], [3.254, 6.364, 18.495], [3.91, 1.583, 17.525], [0.583, 1.486, 17.481], [1.242, 4.782, 21.326], [3.18, 4.865, 21.382], [3.854, 0.0, 20.376], [0.648, 0.0, 20.336], [6.509, 3.182, 18.461], [8.462, 3.182, 18.486], [9.026, 4.796, 17.533], [5.864, 4.779, 17.518], [6.507, 1.569, 21.308], [8.437, 1.571, 21.316], [9.019, 3.182, 20.381], [6.028, 3.182, 20.349], [6.459, 0.0, 18.493], [8.397, -0.0, 18.508], [9.026, 1.568, 17.533], [5.864, 1.585, 17.518], [6.507, 4.795, 21.308], [8.437, 4.793, 21.316], [9.064, 6.364, 20.351], [5.817, -0.0, 20.354]]}, "superlattice_after_relaxing": {"cell_A": [[10.362, 0.0, 0.0], [0.0, 6.364, 0.0], [0.0, 0.0, 22.246]], "symbols": ["Al", "N", "Ga", "N", "Ga", "N", "Al", "N", "Ga", "N", "Ga", "N", "Ga", "N", "Ga", "N", "Ga", "N", "Ga", "N", "Ga", "N", "Ga", "N", "Ga", "N", "Ga", "N", "Ga", "N", "Ga", "N", "Al", "N", "Ga", "N", "Ga", "N", "Al", "N", "Ga", "N", "Ga", "N", "Ga", "N", "Ga", "N", "Ga", "N", "Ga", "N", "Ga", "N", "Ga", "N", "Ga", "N", "Ga", "N", "Ga", "N", "Ga", "N", "In", "N", "Ga", "N", "Ga", "N", "In", "N", "Ga", "N", "Ga", "N", "Ga", "N", "Ga", "N", "Ga", "N", "Ga", "N", "Ga", "N", "Ga", "N", "Ga", "N", "Ga", "N", "Ga", "N", "Ga", "N", "In", "N", "Ga", "N", "Ga", "N", "In", "N", "Ga", "N", "Ga", "N", "Ga", "N", "Ga", "N", "Ga", "N", "Ga", "N", "Ga", "N", "Ga", "N", "Ga", "N", "Ga", "N", "Ga", "N", "Ga", "N"], "positions_A": [[1.291, 0.0, 1.861], [3.193, 0.0, 1.915], [3.859, 1.554, 0.939], [0.657, 1.534, 0.963], [1.293, 4.776, 4.564], [3.255, 4.804, 4.55], [3.862, 0.0, 3.671], [0.655, -0.0, 3.632], [1.281, 3.182, 1.815], [3.236, 3.182, 1.812], [3.859, 4.81, 0.939], [0.657, 4.83, 0.963], [1.293, 1.588, 4.564], [3.255, 1.56, 4.55], [3.874, 3.182, 3.651], [0.648, 3.182, 3.653], [6.451, 0.0, 1.817], [8.398, 6.364, 1.82], [9.065, 1.578, 0.902], [5.819, 1.585, 0.872], [6.456, 4.779, 4.557], [8.413, 4.776, 4.56], [9.062, 6.364, 3.648], [5.763, -0.0, 3.645], [6.461, 3.182, 1.792], [8.419, 3.182, 1.797], [9.065, 4.786, 0.902], [5.819, 4.779, 0.872], [6.456, 1.585, 4.557], [8.413, 1.589, 4.56], [9.053, 3.182, 3.643], [5.829, 3.182, 3.635], [1.293, 3.182, 7.281], [3.199, 3.182, 7.332], [3.868, 4.768, 6.4], [0.667, 4.739, 6.407], [1.294, 1.627, 10.016], [3.259, 1.645, 10.016], [3.865, 3.182, 9.106], [0.657, 3.182, 9.04], [1.282, -0.0, 7.305], [3.235, -0.0, 7.312], [3.868, 1.596, 6.4], [0.667, 1.625, 6.407], [1.294, 4.737, 10.016], [3.259, 4.719, 10.016], [3.873, 6.364, 9.149], [0.656, -0.0, 9.149], [6.459, 3.182, 7.315], [8.407, 3.182, 7.307], [9.065, 4.769, 6.395], [5.823, 4.773, 6.397], [6.461, 1.604, 10.061], [8.41, 1.6, 10.06], [9.069, 3.182, 9.134], [5.764, 3.182, 9.14], [6.468, -0.0, 7.316], [8.428, 0.0, 7.314], [9.065, 1.595, 6.395], [5.823, 1.591, 6.397], [6.461, 4.76, 10.061], [8.41, 4.764, 10.06], [9.06, 6.364, 9.157], [5.828, -0.0, 9.157], [1.25, 6.364, 12.809], [3.351, 6.364, 12.667], [3.92, 1.629, 11.854], [0.6, 1.716, 11.811], [1.257, 4.764, 15.687], [3.195, 4.689, 15.727], [3.914, -0.0, 14.688], [0.621, -0.0, 14.817], [1.292, 3.182, 12.84], [3.258, 3.182, 12.859], [3.92, 4.735, 11.854], [0.6, 4.648, 11.811], [1.257, 1.6, 15.687], [3.195, 1.675, 15.727], [3.867, 3.182, 14.733], [0.657, 3.182, 14.701], [6.523, -0.0, 12.833], [8.483, -0.0, 12.849], [9.036, 1.624, 11.903], [5.87, 1.601, 11.919], [6.512, 4.756, 15.669], [8.446, 4.757, 15.675], [9.037, 6.364, 14.741], [6.025, 6.364, 14.711], [6.471, 3.182, 12.879], [8.41, 3.182, 12.887], [9.036, 4.74, 11.903], [5.87, 4.763, 11.919], [6.512, 1.608, 15.669], [8.446, 1.607, 15.675], [9.074, 3.182, 14.722], [5.827, 3.182, 14.729], [1.259, 3.182, 18.53], [3.36, 3.182, 18.399], [3.915, 4.778, 17.52], [0.597, 4.869, 17.49], [1.25, 1.548, 21.358], [3.183, 1.479, 21.38], [3.922, 3.182, 20.41], [0.611, 3.182, 20.544], [1.294, -0.0, 18.473], [3.26, 6.364, 18.483], [3.915, 1.586, 17.52], [0.597, 1.495, 17.49], [1.25, 4.816, 21.358], [3.184, 4.885, 21.38], [3.866, 0.0, 20.357], [0.648, 0.0, 20.328], [6.515, 3.182, 18.46], [8.475, 3.182, 18.488], [9.038, 4.794, 17.532], [5.869, 4.776, 17.517], [6.508, 1.564, 21.288], [8.448, 1.566, 21.299], [9.027, 3.182, 20.384], [6.032, 3.182, 20.341], [6.466, 0.0, 18.478], [8.403, 0.0, 18.493], [9.038, 1.57, 17.532], [5.869, 1.588, 17.517], [6.508, 4.8, 21.288], [8.448, 4.798, 21.299], [9.066, 6.364, 20.328], [5.826, 0.0, 20.33]]}, "run_times": ["r²SCAN+rVV10 relaxation of a strained layer in VASP, 2 runs (32 atoms): 1,357 to 1,555 s each on 16 vCPUs (AMD EPYC).", "r²SCAN and HSE06 levels of a strained layer in VASP, 2 runs (32 atoms): 2,131 to 5,920 s each on 16 vCPUs (AMD EPYC).", "r²SCAN levels of a strained layer, without and with spin–orbit coupling, in VASP, 2 runs (32 atoms): 1,499 to 1,589 s each on 16 vCPUs (Intel Xeon).", "r²SCAN relaxation of the superlattice in VASP (128 atoms): 1,976 s on 60 vCPUs (AMD EPYC)."]}